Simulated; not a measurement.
{"formula": "InGaP2S8", "space_group": "P222", "property": "band gap", "method": {"name": "HSE06, without phonons or spin–orbit coupling, but for the values that name the coupling", "program": "dft", "known_error": "In our tests on 150 semiconductors to which it gave 1 to 4 eV, HSE06 missed the measured gap by 0.3 eV on average, and was up to about 1 eV too narrow in ionic ones."}, "notes": ["Coordinates of k are in the reciprocal axes of the conventional cell."], "structure": {"cell": {"a": 5.743, "b": 6.104, "c": 9.228}, "sites": [["In", "1a", 0, 0, 0], ["Ga", "1g", 0, 0.5, 0.5], ["P", "1c", 0, 0.5, 0], ["P", "1h", 0.5, 0.5, 0.5], ["S", "4u", 0.2103, 0.2975, 0.1236], ["S", "4u", 0.278, 0.299, 0.6149]], "relaxed_in": "r²SCAN+rVV10", "starting_structure": "a calculated one, made by putting other elements into a structure from the Materials Project or the Crystallography Open Database and relaxing it with the learned potential PET-OMat"}, "values": {"band_gap_eV": 3.64, "gap_type": "direct", "valence_top_at": "zone-boundary point k = (0, 0.5, 0)", "conduction_bottom_at": "zone-boundary point k = (0, 0.5, 0)", "least_direct_gap_eV": 3.64, "band_gap_with_spin_orbit_eV": 3.64}, "ground_state": {"method": "r²SCAN+rVV10", "program": "dft", "energy_above_hull_meV_per_atom": 80, "band_gap_eV": 2.84, "magnetic_order": "none"}, "notes_on_the_results": {"notes": ["Spin–orbit coupling doesn't change the gap in r²SCAN on this structure, and so is taken not to change HSE06's."]}, "run_times": {"this_property": ["HSE06 single point with band energies (12 atoms, 32 k-points, bands at 1 k-point): 24 s on 16 vCPUs (AMD EPYC).", "r²SCAN single point, 2 runs (12 atoms): 12 s (36 k-points) and 22 s (120 k-points) on 4 vCPUs (AMD EPYC).", "r²SCAN single point with band energies (12 atoms, 36 k-points, bands at 72 k-points): 12 s on 16 vCPUs (AMD EPYC).", "r²SCAN single point with band energies (12 atoms, 36 k-points, bands at 23 k-points): 19 s on 4 vCPUs (AMD EPYC).", "r²SCAN+SOC single point with band energies (12 atoms, 36 k-points, with a search for the band edges over many further k-points): 77 s on 16 vCPUs (AMD EPYC).", "Together these used 34 vCPU-minutes.", "Of these, the runs added for a study of the band edges with spin–orbit coupling (methods run: r²SCAN, r²SCAN+SOC) used 27 vCPU-minutes.", "A calculation may also rest on runs that weren't added for it."]}}